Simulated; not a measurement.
{"formula": "NaAlH4", "space_group": "Cmcm", "property": "relaxed structure and formation energy", "method": {"name": "r²SCAN", "program": "dft", "known_error": "On compounds other than oxides and halides in our tests, it missed measured formation enthalpies by 0.06 eV per atom and volumes by 1.6% on average. Its competing phases and elements may have used any of our builds. Put on one zero, their energies agreed within 0.13 meV per atom in nine of ten, but about one magnetic run in fifty ended in another state."}, "notes": ["A learned potential took the relaxation's first steps, and DFT finished it. No distortion of lower symmetry was looked for, except any that an order of spins or orbitals brings, so the crystal may be unstable against one.", "The hull is built from a list of measured and predicted phases of these elements, in the same method. Most of those were relaxed by a learned potential and then loosely by DFT, which in a few left the potential's cell as it was.", "The formation energy leaves out zero-point energy, which matters with so much hydrogen.", "A label such as H1 counts that element's sites, in the structure's order.", "The formation energy is relative to bcc Na, fcc Al and H₂ molecules.", "The gap in r²SCAN is typically 20 to 30% too narrow, by our tests."], "structure": {"cell": {"a": 7.028, "b": 6.398, "c": 6.996}, "sites": [["Na", "4c", 0, 0.1377, 0.25], ["Al", "4c", 0, 0.6463, 0.25], ["H", "8f", 0, 0.2006, 0.566], ["H", "8g", 0.1858, 0.4951, 0.25]], "relaxed_in": "r²SCAN", "before_relaxation": {"source": "a calculated one from the Alexandria database", "space_group": "Cmcm", "cell": {"a": 6.936, "b": 6.316, "c": 6.954}, "sites": [["Na", "4c", 0, 0.1355, 0.25], ["Al", "4c", 0, 0.6416, 0.25], ["H", "8f", 0, 0.2032, 0.564], ["H", "8g", 0.1887, 0.4868, 0.25]]}}, "values": {"formation_energy_eV_per_atom": -0.192, "energy_above_hull_meV_per_atom": 16, "cohesive_energy_eV_per_atom": 2.53, "band_gap_eV": 5.45, "gap_is_direct": false, "least_direct_gap_eV": 5.54, "density_g_per_cm3": 1.14, "volume_Å3_per_atom": 13.11, "magnetic_order": "none", "dimensions_of_bonding": 3, "is_polar": false, "nearest_neighbours_Å": {"Al–H": 1.62, "Na–H": 2.25}, "neighbours": {"Na": "8 H at 2.25 to 2.63 Å [distorted NaH₈ triangular dodecahedron]", "Al": "4 H at 1.62 Å [AlH₄ tetrahedron]", "H1": "1 Al at 1.62 Å and 2 Na at 2.25 and 2.52 Å", "H2": "1 Al at 1.62 Å and 2 Na at 2.39 and 2.63 Å"}, "shortest_distances_of_other_pairs_Å": {"Na–Al": 3.14, "Na–Na": 3.92, "Al–Al": 3.97}, "lowest_mixture_of_other_formulas": [{"formula": "Na5Al3H14", "space_group": "P4/mnc", "share_of_atoms": 0.733, "formation_energy_eV_per_atom": -0.239, "structure_is_from": "the Materials Project"}, {"formula": "AlH3", "space_group": "R-3c", "share_of_atoms": 0.267, "formation_energy_eV_per_atom": -0.068, "structure_is_from": "the Materials Project"}], "energy_above_that_mixture_meV_per_atom": 2}, "measured": ["Measured on NaAlH4 (I41/a): density 1.27 g/cm³ (powder, over 98% pure).", "Measured on NaAlH4 (phase not stated): density 1.28 g/cm³ (experimental density, tetragonal).", "Measured on NaAlH4 (I41/a): formation enthalpy -0.1995 eV/atom (298 K).", "Measured on NaAlH4 (I41/a): formation enthalpy -115.5 kJ/mol (298 K).", "Measured on NaAlH4 (I41/a): formation enthalpy -114 kJ/mol (298.15 K).", "Measured on NaAlH4 (I41/a): volume 11.92 Å³/atom (diffraction)."], "notes_on_the_results": {"notes": ["Through its 8 H, Na shares edges with 2 Na and 2 Al, and corners with 4 Na and 4 Al. Through its 4 H, Al shares edges with 2 Na, and corners with 4 Na.", "The crystal lies 16 meV per atom above another structure of this formula, a measured one (COD 4031694) in space group I4_1/a. That structure has a formation energy of −0.208 eV per atom and 11.3 Å³ per atom, and is listed with 12 atoms in its primitive cell. On its own mesh of k-points, that structure's gap is 5.2 eV in r²SCAN.", "The relaxed crystal is itself among the listed phases, one built by analogy with a form of NaGaH₄.", "No moments survive from a start with parallel spins.", "The band gap is indirect, from the zone-boundary point k = (0.5, 0.5, 0) to the zone-boundary point k = (1, 0, 0). The least direct gap lies at Γ. Here k is in the reciprocal axes of the conventional cell."]}, "run_times": {"relaxation_and_ground_state": ["The learned potential PET-MAD, first guess at the structure, which DFT may not use (12 atoms): 15 s on 4 vCPUs (Intel Xeon).", "r²SCAN single point, 2 runs (12 atoms): 10 s (256 k-points) and 16 s (72 k-points, spin-polarised) on 4 vCPUs (Intel Xeon).", "r²SCAN relaxation (12 atoms, 72 k-points, 5 steps): 12 s on 4 vCPUs (Intel Xeon).", "r²SCAN single point with band energies, 3 runs (12 atoms, 72 k-points): from 6 s (bands at 10 k-points) to 15 s (bands at 91 k-points) on 4 vCPUs (Intel Xeon), summing to 28 s.", "Together these used 5.4 vCPU-minutes."]}}